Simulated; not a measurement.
{"material": "amorphous Ta₇₅Ti₁₄Hf₁₁ oxide", "nominal_atomic_percent": {"Hf": 3.26, "O": 70.37, "Ta": 22.22, "Ti": 4.15}, "how_its_cells_were_made": "The learned potential PET-MAD-S 1.6 cooled 6 melts of about 99 atoms (starting temperature 4100 to 4500 K) at 91 to 98 K/ps, with its pressure corrected to DFT's, to 45% of their starting temperature, and then to 300 K in a few ps. VASP, in r²SCAN+rVV10 without spin, then relaxed each glass's atoms and volume at 0 K. Springs kept the hot anions from pairing. So fast a quench leaves more disorder than a real glass has, and the composition may really crystallise or unmix.", "cell": "Number 6 of 6. One cell's values scatter about the glass's.", "atoms_in_the_cell": {"Hf": 3, "O": 71, "Ta": 22, "Ti": 5}, "structure": {"method": "A learned potential's quench, last relaxed in r²SCAN+rVV10 by our DFT code.", "cubic_cell_side_angstrom": 11.04, "positions_angstrom": {"Hf": [[8.01, 8.47, 1.63], [0.35, 2.42, 7.12], [5.24, 5.93, 2.53]], "O": [[6.48, 2.3, 1.45], [9.19, 3.8, 1.52], [9.43, 9.76, 2.08], [3.27, 9.59, 2.65], [0.91, 9.59, 10.0], [1.91, 3.46, 2.38], [1.65, 7.47, 3.75], [9.12, 5.85, 4.74], [9.63, 2.76, 8.18], [7.57, 3.51, 6.14], [3.36, 6.28, 2.04], [1.42, 10.8, 1.09], [3.17, 1.28, 3.38], [6.18, 0.3, 10.0], [10.21, 0.25, 10.93], [9.05, 6.77, 1.93], [3.18, 4.23, 10.0], [7.26, 4.95, 2.54], [0.2, 0.65, 8.31], [2.83, 0.18, 9.96], [9.03, 9.67, 5.62], [8.49, 0.73, 3.85], [10.02, 3.46, 3.96], [7.68, 8.25, 3.92], [3.7, 2.24, 0.81], [4.57, 2.12, 9.47], [0.55, 8.24, 1.55], [6.67, 9.97, 2.63], [5.79, 4.46, 8.43], [7.75, 3.92, 10.07], [4.92, 0.3, 1.61], [6.54, 9.1, 8.32], [5.02, 7.52, 6.58], [0.88, 10.01, 4.1], [0.34, 4.42, 6.84], [0.92, 2.4, 5.11], [3.28, 4.97, 7.43], [0.21, 5.45, 2.85], [5.81, 5.72, 4.47], [4.95, 10.95, 7.42], [5.89, 9.53, 5.33], [4.97, 7.89, 3.48], [8.85, 5.28, 7.73], [1.13, 2.37, 10.69], [4.32, 9.57, 0.09], [7.27, 9.24, 10.94], [2.38, 7.59, 0.03], [3.31, 8.97, 8.45], [0.14, 7.03, 5.98], [2.57, 7.45, 6.37], [8.62, 10.47, 8.52], [5.84, 5.02, 0.51], [1.34, 6.31, 8.66], [3.0, 9.73, 5.58], [9.54, 8.41, 10.81], [4.64, 3.91, 2.78], [2.2, 2.46, 7.9], [0.46, 9.52, 6.74], [4.7, 2.67, 6.58], [6.02, 7.6, 1.37], [7.59, 7.24, 6.31], [6.92, 1.97, 8.01], [4.29, 6.63, 9.63], [0.26, 1.15, 2.89], [2.12, 5.0, 4.93], [9.46, 8.08, 7.92], [10.16, 0.98, 6.06], [5.89, 1.72, 4.16], [7.24, 0.41, 6.17], [1.46, 5.27, 0.46], [7.35, 6.82, 9.54]], "Ta": [[1.72, 5.77, 6.81], [6.7, 11.01, 8.23], [4.48, 0.68, 10.78], [8.03, 3.6, 8.17], [9.31, 6.67, 6.59], [4.26, 9.24, 6.84], [7.53, 10.14, 4.51], [5.85, 5.74, 9.77], [5.01, 9.25, 1.95], [9.19, 5.26, 2.97], [1.39, 8.54, 5.3], [4.76, 2.1, 2.62], [1.05, 3.94, 3.91], [3.85, 3.27, 8.2], [10.13, 1.57, 4.2], [0.77, 0.55, 10.08], [7.42, 3.78, 0.94], [6.37, 2.13, 5.95], [6.15, 7.43, 5.06], [1.54, 6.75, 1.96], [1.93, 10.96, 2.86], [8.14, 8.59, 9.4]], "Ti": [[2.24, 3.47, 0.47], [2.71, 9.18, 10.12], [9.98, 10.31, 7.06], [10.61, 9.58, 0.72], [2.46, 6.04, 10.02]]}}, "density": {"method": "The volume that VASP's r²SCAN+rVV10 gave after the learned potential's quench.", "known_error": "It was 4% from the measured density (root mean square) in 45 oxide glasses and dense films.", "g_per_cm3": 7.27}, "thermal_conductivity": {"method": "Calculated by the harmonic theory of Allen and Feldman, in r²SCAN+rVV10 without spin, by our plane-wave PAW DFT code. That relaxed the cell's atoms again at its volume, to 0.003 eV/Å, and found its force constants by perturbation theory, at 500 eV and Γ. They were interpolated to 4×4×4 wavevectors, with the long-ranged forces of the Born charges. A mode's diffusivity sums its couplings to the others by the heat flux, and we gave that sum's delta function a Gaussian's standard deviation of 1.1 meV, which is four spacings of the lower half of the modes. The modes have Bose–Einstein statistics, and the structure is frozen at every temperature. Anharmonicity, the long free paths of sound waves, any electrons' heat and a film's interfaces are left out.", "known_error": "It usually reads low, and it failed its check on films. For about 55 bulk oxide glasses at room temperature, it gave a median 0.8 of the measured value, and 0.65 to 1.1 for eight in ten. About a quarter of those were measured as diffusivities, which we multiplied by our own heat capacities. For 19 oxide and nitride films the median was 0.8 too, but that range was 0.5 to 1.6, and it predicted the changes between one laboratory's films no better than assuming none. In–Zn and In–Ga–Zn oxides read 0.45 to 0.75, and no oxide of Hf or Zr could be checked. Other temperatures are nearly unchecked, and the cold values can be much lower still, as Si₃N₄'s was at 100 K.", "cautions": ["Some of these results are doubtful; see the notes after them."], "at_300_k_w_per_m_k": 0.698, "along_x_y_and_z_at_300_k_w_per_m_k": [0.654, 0.756, 0.684], "by_temperature_w_per_m_k": {"100 K": 0.364, "150 K": 0.486, "200 K": 0.578, "250 K": 0.646, "300 K": 0.698, "400 K": 0.766, "500 K": 0.807, "600 K": 0.832}, "notes_on_the_results": {"cautions": ["In this cell, some interpolated modes away from Γ are imaginary, and are left out."]}}, "dielectric_response": {"method": "Perturbation theory in r²SCAN+rVV10 by our DFT code, on a shifted 2×2×2 mesh, with the ions' part from the harmonic modes at Γ. One soft mode can dominate that part in a cell.", "known_error": "These weren't themselves checked against measurements. In 356 oxide cells both constants were a median 2% above those of a method in VASP, whose static constant erred by about 25% against measured oxides. That one was 1.6 to 1.8 times too high for five of nine films with much La or Zr, and only 0.4 to 0.6 of the four highest measured constants, those of Nb₂O₅, SrTa₂O₆, LaLuO₃ and a bismuth borate.", "electronic_dielectric_constant": 4.46, "static_dielectric_constant": 21.5, "mean_born_charges_e": {"Hf": 5.26, "O": -2.49, "Ta": 6.15, "Ti": 5.11}}, "run_times": ["r²SCAN+rVV10 relaxation, perturbation theory with a field and Allen–Feldman sums in our DFT code (101 atoms): 432 s on 16 vCPUs (AMD EPYC)."]}